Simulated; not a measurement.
{"formula": "CsYTe3O8", "space_group": "R-3", "property": "elastic stiffness", "method": {"name": "r²SCAN, from the stresses under small strains with the atoms relaxed, at 0 K", "program": "dft", "known_error": "In our tests of r²SCAN on semiconductors and insulators without moments, the bulk modulus was typically 6% from the measured one (167 crystals), and the shear modulus 4%, mostly too high (57)."}, "notes": ["The values leave out spin–orbit coupling.", "The remaining notes are on the crystal's structure and ground state.", "The gap in r²SCAN is typically 20 to 30% too narrow, by our tests."], "caution": "Some of these results are doubtful; see the notes after them.", "values": {"bulk_modulus_GPa": null, "shear_modulus_GPa": null, "young_modulus_GPa": null, "poisson_ratio": null, "elastically_stable": null, "elastic_constants_GPa": null, "density_g_per_cm3": 5.37}, "structure": {"cell": {"a": 7.341, "c": 29.149}, "sites": [["Cs", "6c", 0, 0, 0.1422], ["Y", "3a", 0, 0, 0], ["Y", "3b", 0, 0, 0.5], ["Te", "18f", 0.0011, 0.4972, 0.9402], ["O", "6c", 0, 0, 0.261], ["O", "6c", 0, 0, 0.383], ["O", "18f", 0.0062, 0.2486, 0.9515], ["O", "18f", 0.0413, 0.5244, 0.1227]], "relaxed_in": "r²SCAN", "starting_structure": "a measured one from the Crystallography Open Database"}, "ground_state": {"method": "r²SCAN", "program": "dft", "energy_above_hull_meV_per_atom": 0, "magnetic_order": "none"}, "notes_on_the_results": {"notes": ["Two cells with opposite strains lie on average 0.31 meV per atom lower than they would if their stress were linear in the strain, so the stresses give no reliable elastic constants. That happens where the structure is a shallow saddle at 0 K, so that a small strain of either sign tips its atoms off their places.", "A linear fit to the stresses all the same gives, in GPa, C₁₁ = 24.9, C₁₂ = 27.2, C₁₃ = 11.2, C₃₃ = 98.7, C₄₄ = 20.1, C₁₄ = −4.6, C₁₅ = 15.2 (atoms relaxed under strains of about 1%, x along a and y in the plane of a and b). By those the crystal would be mechanically unstable, but such a fit can't show that it is. These numbers may be far off, and don't count as results."]}, "run_times": {"this_property": ["r²SCAN relaxation in a fixed cell for the elastic constants, 5 runs (26 atoms, 49 k-points): from 13 s (4 steps) to 62 s (9 steps) on 16 vCPUs, summing to 4.0 min."]}}